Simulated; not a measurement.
{"material": "amorphous Sn₀.₆Si₀.₄O₂ on 4H-SiC", "family": "amorphous insulators on GaN and silicon carbide", "design": {"channel": "4H-SiC", "host": "Sn", "guest": "Si", "share": 0.4, "nitrogen": 0}, "what": "one periodic stack of amorphous Sn₀.₆Si₀.₄O₂ and 4H-SiC(0001), with two interfaces", "formula": "Sn21C120H24O82Si134", "method": "Quenched from the melt with the learned potential PET-MAD, and partly relaxed in r²SCAN with the channel's inner planes held. The barriers use this stack's line-up, HSE06 edges for the channel, and dielectric-dependent PBE0 edges for the vibrating glass. The channel is two mirrored halves, whose backs are capped with hydrogen and face each other across a gap.", "check_against_measurements": {"summary": "Barriers for holes were compared with 18 photoemission values from three groups, mostly of simple oxides on GaN. A change of insulator within one group's values was 0.63 eV off, against 1.03 eV for predicting no change, but among the metal oxides alone it was hardly better than predicting no change. Barriers for electrons failed the same check (1.6 eV off, no better than no change), and oxynitrides, the interface's own dipole and the other properties are unchecked.", "properties": {"barrier for holes": {"bar": "missed, with an error in a change of 0.63 eV, where 0.5 was allowed and predicting no change gives 1.03", "least_change_taken_as_resolved": "0.65 eV"}}, "failed": {"barrier for electrons": "an error in a change of 1.63 eV, against a bar of 0.50 and 1.60 for predicting no change"}}, "known_limit": "Against 12 measured cases on GaN and SiC, ten of this method's conduction edges were within about 0.8 eV, as often high as low. MgO's was about 3 eV too low, and that of an oxide of Al and Ti 1.5 eV too high. So a change in the barrier for electrons between insulators was no better than predicting none.", "caveats": ["By our own rule, a cell is partly crystallised if its cations' strongest Bragg peak is over half a perfect crystal's. Glassy ones have 0.15 to 0.4 of it, and some lie between.", "The hybrid's gaps of these glasses can miss those of real films by about 2 eV either way. Silica's is 9.9 eV against a measured 8.9 (Afanas'ev and Stesmans, 2000), and MgO's barriers on GaN are 2.3 eV for holes and 0.1 for electrons, against a measured 1.2 and 2.8 (Supardan and colleagues, 2019)."], "quench_ps": 13.8, "partly_crystallised": false, "strongest_bragg_peak_of_the_cations": 0.212, "barriers_ev": {"electrons": null, "holes": null}, "r2scan_gap_at_one_k_point_ev": 0.038, "largest_force_left_ev_angstrom": 0.079, "structure_from_learned_potential": {"lattice_angstrom": [[9.228, 5.328, 0.0], [-9.228, 5.328, 0.0], [0.0, 0.0, 47.074]], "sites_fractional": [["Si", 0.0019, 0.5052, 0.5833], ["Si", 0.1666, 0.8367, 0.5844], ["Si", 0.0004, 0.0049, 0.5834], ["Si", 0.1628, 0.3391, 0.5807], ["Si", 0.3337, 0.6712, 0.5821], ["Si", 0.3326, 0.1683, 0.5811], ["Si", 0.4903, 0.4924, 0.5832], ["Si", 0.6632, 0.8361, 0.5828], ["Si", 0.5011, 0.0039, 0.583], ["Si", 0.6668, 0.3353, 0.5813], ["Si", 0.8309, 0.6693, 0.5834], ["Si", 0.8341, 0.17, 0.5806], ["C", 0.1673, 0.6712, 0.5693], ["C", 0.3326, 0.0009, 0.5695], ["C", 0.1655, 0.1705, 0.5686], ["C", 0.3324, 0.5033, 0.5685], ["C", 0.4994, 0.8366, 0.5688], ["C", 0.4995, 0.3347, 0.5681], ["C", 0.6603, 0.6651, 0.5707], ["C", 0.8317, 0.9997, 0.5689], ["C", 0.6661, 0.1684, 0.5683], ["C", 0.8344, 0.5042, 0.5695], ["C", 0.9995, 0.8362, 0.5703], ["C", 0.9973, 0.3377, 0.5677], ["Si", 0.1667, 0.6677, 0.5292], ["Si", 0.333, 0.9995, 0.5292], ["Si", 0.1661, 0.167, 0.5287], ["Si", 0.3335, 0.5007, 0.5286], ["Si", 0.4999, 0.834, 0.5288], ["Si", 0.4999, 0.3339, 0.5284], ["Si", 0.6652, 0.6661, 0.5295], ["Si", 0.8329, 0.9994, 0.5288], ["Si", 0.6663, 0.1667, 0.5285], ["Si", 0.834, 0.501, 0.5291], ["Si", 0.0001, 0.8338, 0.5296], ["Si", 0.9994, 0.3344, 0.5283], ["C", 0.1667, 0.5, 0.5154], ["C", 0.3333, 0.8333, 0.5154], ["C", 0.1667, 1.0, 0.5154], ["C", 0.3333, 0.3333, 0.5154], ["C", 0.5, 0.6667, 0.5154], ["C", 0.5, 0.1667, 0.5154], ["C", 0.6667, 0.5, 0.5154], ["C", 0.8333, 0.8333, 0.5154], ["C", 0.6667, 1.0, 0.5154], ["C", 0.8333, 0.3333, 0.5154], ["C", 0.0, 0.6667, 0.5154], ["C", 0.0, 0.1667, 0.5154], ["Si", 0.1667, 0.5, 0.4752], ["Si", 0.3333, 0.8333, 0.4752], ["Si", 0.1667, 1.0, 0.4752], ["Si", 0.3333, 0.3333, 0.4752], ["Si", 0.5, 0.6667, 0.4752], ["Si", 0.5, 0.1667, 0.4752], ["Si", 0.6667, 0.5, 0.4752], ["Si", 0.8333, 0.8333, 0.4752], ["Si", 0.6667, 1.0, 0.4752], ["Si", 0.8333, 0.3333, 0.4752], ["Si", 0.0, 0.6667, 0.4752], ["Si", 0.0, 0.1667, 0.4752], ["C", 0.1667, 0.6667, 0.4618], ["C", 0.3333, 0.0, 0.4618], ["C", 0.1667, 0.1667, 0.4618], ["C", 0.3333, 0.5, 0.4618], ["C", 0.5, 0.8333, 0.4618], ["C", 0.5, 0.3333, 0.4618], ["C", 0.6667, 0.6667, 0.4618], ["C", 0.8333, 0.0, 0.4618], ["C", 0.6667, 0.1667, 0.4618], ["C", 0.8333, 0.5, 0.4618], ["C", 0.0, 0.8333, 0.4618], ["C", 0.0, 0.3333, 0.4618], ["Si", 0.1667, 0.6667, 0.4217], ["Si", 0.3333, 0.0, 0.4217], ["Si", 0.1667, 0.1667, 0.4217], ["Si", 0.3333, 0.5, 0.4217], ["Si", 0.5, 0.8333, 0.4217], ["Si", 0.5, 0.3333, 0.4217], ["Si", 0.6667, 0.6667, 0.4217], ["Si", 0.8333, 0.0, 0.4217], ["Si", 0.6667, 0.1667, 0.4217], ["Si", 0.8333, 0.5, 0.4217], ["Si", 0.0, 0.8333, 0.4217], ["Si", 0.0, 0.3333, 0.4217], ["C", 1.0, 0.5, 0.4084], ["C", 0.1667, 0.8333, 0.4084], ["C", 0.0, 0.0, 0.4084], ["C", 0.1667, 0.3333, 0.4084], ["C", 0.3333, 0.6667, 0.4084], ["C", 0.3333, 0.1667, 0.4084], ["C", 0.5, 0.5, 0.4084], ["C", 0.6667, 0.8333, 0.4084], ["C", 0.5, 1.0, 0.4084], ["C", 0.6667, 0.3333, 0.4084], ["C", 0.8333, 0.6667, 0.4084], ["C", 0.8333, 0.1667, 0.4084], ["Si", 1.0, 0.5, 0.3682], ["Si", 0.1667, 0.8333, 0.3682], ["Si", 0.0, 0.0, 0.3682], ["Si", 0.1667, 0.3333, 0.3682], ["Si", 0.3333, 0.6667, 0.3682], ["Si", 0.3333, 0.1667, 0.3682], ["Si", 0.5, 0.5, 0.3682], ["Si", 0.6667, 0.8333, 0.3682], ["Si", 0.5, 1.0, 0.3682], ["Si", 0.6667, 0.3333, 0.3682], ["Si", 0.8333, 0.6667, 0.3682], ["Si", 0.8333, 0.1667, 0.3682], ["C", 0.1667, 0.6667, 0.3548], ["C", 0.3333, 0.0, 0.3548], ["C", 0.1667, 0.1667, 0.3548], ["C", 0.3333, 0.5, 0.3548], ["C", 0.5, 0.8333, 0.3548], ["C", 0.5, 0.3333, 0.3548], ["C", 0.6667, 0.6667, 0.3548], ["C", 0.8333, 0.0, 0.3548], ["C", 0.6667, 0.1667, 0.3548], ["C", 0.8333, 0.5, 0.3548], ["C", 0.0, 0.8333, 0.3548], ["C", 0.0, 0.3333, 0.3548], ["H", 0.1667, 0.6667, 0.3321], ["H", 0.3333, 0.0, 0.3321], ["H", 0.1667, 0.1667, 0.3321], ["H", 0.3333, 0.5, 0.3321], ["H", 0.5, 0.8333, 0.3321], ["H", 0.5, 0.3333, 0.3321], ["H", 0.6667, 0.6667, 0.3321], ["H", 0.8333, 0.0, 0.3321], ["H", 0.6667, 0.1667, 0.3321], ["H", 0.8333, 0.5, 0.3321], ["H", 0.0, 0.8333, 0.3321], ["H", 0.0, 0.3333, 0.3321], ["Si", 0.0027, 0.5053, 0.0009], ["Si", 0.1668, 0.834, 0.9998], ["Si", 0.0042, 0.0026, 0.0006], ["Si", 0.1731, 0.3336, 0.9992], ["Si", 0.3313, 0.6647, 0.9991], ["Si", 0.3382, 0.1705, 0.0006], ["Si", 0.4991, 0.5058, 0.9978], ["Si", 0.6727, 0.8377, 0.9987], ["Si", 0.4991, 0.0011, 0.9975], ["Si", 0.6703, 0.3348, 0.9988], ["Si", 0.8308, 0.666, 0.0016], ["Si", 0.8358, 0.1695, 0.9994], ["C", 0.1681, 0.6696, 0.014], ["C", 0.3336, 0.0003, 0.0132], ["C", 0.1695, 0.168, 0.014], ["C", 0.3333, 0.5005, 0.0138], ["C", 0.5016, 0.8343, 0.0117], ["C", 0.5053, 0.3394, 0.0125], ["C", 0.6658, 0.669, 0.0135], ["C", 0.8373, 0.004, 0.0134], ["C", 0.6672, 0.1669, 0.0128], ["C", 0.8342, 0.5001, 0.0143], ["C", 0.0006, 0.8343, 0.0139], ["C", 0.0045, 0.3366, 0.0126], ["Si", 0.1671, 0.6673, 0.0534], ["Si", 0.3336, 0.9998, 0.053], ["Si", 0.1672, 0.1671, 0.0535], ["Si", 0.3334, 0.5, 0.0531], ["Si", 0.5004, 0.8336, 0.0522], ["Si", 0.5015, 0.3351, 0.0526], ["Si", 0.6656, 0.6668, 0.0531], ["Si", 0.8336, 0.0006, 0.0532], ["Si", 0.6662, 0.1663, 0.0527], ["Si", 0.833, 0.4995, 0.0536], ["Si", 0.0004, 0.8337, 0.0535], ["Si", 0.0011, 0.334, 0.0529], ["C", 0.1667, 0.5, 0.0667], ["C", 0.3333, 0.8333, 0.0667], ["C", 0.1667, 1.0, 0.0667], ["C", 0.3333, 0.3333, 0.0667], ["C", 0.5, 0.6667, 0.0667], ["C", 0.5, 0.1667, 0.0667], ["C", 0.6667, 0.5, 0.0667], ["C", 0.8333, 0.8333, 0.0667], ["C", 0.6667, 1.0, 0.0667], ["C", 0.8333, 0.3333, 0.0667], ["C", 0.0, 0.6667, 0.0667], ["C", 0.0, 0.1667, 0.0667], ["Si", 0.1667, 0.5, 0.107], ["Si", 0.3333, 0.8333, 0.107], ["Si", 0.1667, 1.0, 0.107], ["Si", 0.3333, 0.3333, 0.107], ["Si", 0.5, 0.6667, 0.107], ["Si", 0.5, 0.1667, 0.107], ["Si", 0.6667, 0.5, 0.107], ["Si", 0.8333, 0.8333, 0.107], ["Si", 0.6667, 1.0, 0.107], ["Si", 0.8333, 0.3333, 0.107], ["Si", 0.0, 0.6667, 0.107], ["Si", 0.0, 0.1667, 0.107], ["C", 0.1667, 0.6667, 0.1204], ["C", 0.3333, 0.0, 0.1204], ["C", 0.1667, 0.1667, 0.1204], ["C", 0.3333, 0.5, 0.1204], ["C", 0.5, 0.8333, 0.1204], ["C", 0.5, 0.3333, 0.1204], ["C", 0.6667, 0.6667, 0.1204], ["C", 0.8333, 0.0, 0.1204], ["C", 0.6667, 0.1667, 0.1204], ["C", 0.8333, 0.5, 0.1204], ["C", 0.0, 0.8333, 0.1204], ["C", 0.0, 0.3333, 0.1204], ["Si", 0.1667, 0.6667, 0.1605], ["Si", 0.3333, 0.0, 0.1605], ["Si", 0.1667, 0.1667, 0.1605], ["Si", 0.3333, 0.5, 0.1605], ["Si", 0.5, 0.8333, 0.1605], ["Si", 0.5, 0.3333, 0.1605], ["Si", 0.6667, 0.6667, 0.1605], ["Si", 0.8333, 0.0, 0.1605], ["Si", 0.6667, 0.1667, 0.1605], ["Si", 0.8333, 0.5, 0.1605], ["Si", 0.0, 0.8333, 0.1605], ["Si", 0.0, 0.3333, 0.1605], ["C", 1.0, 0.5, 0.1737], ["C", 0.1667, 0.8333, 0.1737], ["C", 0.0, 0.0, 0.1737], ["C", 0.1667, 0.3333, 0.1737], ["C", 0.3333, 0.6667, 0.1737], ["C", 0.3333, 0.1667, 0.1737], ["C", 0.5, 0.5, 0.1737], ["C", 0.6667, 0.8333, 0.1737], ["C", 0.5, 1.0, 0.1737], ["C", 0.6667, 0.3333, 0.1737], ["C", 0.8333, 0.6667, 0.1737], ["C", 0.8333, 0.1667, 0.1737], ["Si", 1.0, 0.5, 0.2139], ["Si", 0.1667, 0.8333, 0.2139], ["Si", 0.0, 0.0, 0.2139], ["Si", 0.1667, 0.3333, 0.2139], ["Si", 0.3333, 0.6667, 0.2139], ["Si", 0.3333, 0.1667, 0.2139], ["Si", 0.5, 0.5, 0.2139], ["Si", 0.6667, 0.8333, 0.2139], ["Si", 0.5, 1.0, 0.2139], ["Si", 0.6667, 0.3333, 0.2139], ["Si", 0.8333, 0.6667, 0.2139], ["Si", 0.8333, 0.1667, 0.2139], ["C", 0.1667, 0.6667, 0.2273], ["C", 0.3333, 0.0, 0.2273], ["C", 0.1667, 0.1667, 0.2273], ["C", 0.3333, 0.5, 0.2273], ["C", 0.5, 0.8333, 0.2273], ["C", 0.5, 0.3333, 0.2273], ["C", 0.6667, 0.6667, 0.2273], ["C", 0.8333, 0.0, 0.2273], ["C", 0.6667, 0.1667, 0.2273], ["C", 0.8333, 0.5, 0.2273], ["C", 0.0, 0.8333, 0.2273], ["C", 0.0, 0.3333, 0.2273], ["H", 0.1667, 0.6667, 0.2501], ["H", 0.3333, 0.0, 0.2501], ["H", 0.1667, 0.1667, 0.2501], ["H", 0.3333, 0.5, 0.2501], ["H", 0.5, 0.8333, 0.2501], ["H", 0.5, 0.3333, 0.2501], ["H", 0.6667, 0.6667, 0.2501], ["H", 0.8333, 0.0, 0.2501], ["H", 0.6667, 0.1667, 0.2501], ["H", 0.8333, 0.5, 0.2501], ["H", 0.0, 0.8333, 0.2501], ["H", 0.0, 0.3333, 0.2501], ["Sn", 0.8947, 0.9745, 0.7393], ["O", 0.6064, 0.6051, 0.8955], ["O", 0.9401, 0.8246, 0.9185], ["O", 0.4599, 0.4629, 0.6184], ["Si", 0.2418, 0.0915, 0.712], ["Sn", 0.174, 0.333, 0.7326], ["O", 0.2627, 0.0394, 0.9166], ["O", 0.4906, 0.0042, 0.9638], ["Sn", 0.8579, 0.2442, 0.6943], ["O", 0.3389, 0.1771, 0.6153], ["O", 0.5498, 0.7645, 0.8593], ["O", 0.2377, 0.5277, 0.7201], ["O", 0.4547, 0.8385, 0.7249], ["O", 0.7824, 0.5015, 0.6595], ["Si", 0.5709, 0.7403, 0.8925], ["O", 0.2875, 0.2614, 0.7136], ["O", 0.0275, 0.3454, 0.6651], ["O", 0.9785, 0.1839, 0.7184], ["O", 0.006, 0.0179, 0.6178], ["Sn", 0.9847, 0.7022, 0.9418], ["O", 0.192, 0.3263, 0.9645], ["O", 0.9959, 0.515, 0.9659], ["O", 0.5573, 0.0471, 0.7746], ["O", 0.1631, 0.7698, 0.7427], ["O", 0.8202, 0.0649, 0.766], ["O", 0.1498, 0.2795, 0.7724], ["O", 0.2654, 0.9555, 0.784], ["Si", 0.7971, 0.6563, 0.6519], ["O", 0.9943, 0.6185, 0.7965], ["Si", 0.9431, 0.8135, 0.8456], ["Sn", 0.2932, 0.0665, 0.822], ["O", 0.9489, 0.6989, 0.8677], ["O", 0.233, 0.2558, 0.6563], ["O", 0.4877, 0.5216, 0.9642], ["Sn", 0.6622, 0.2317, 0.8209], ["O", 0.8925, 0.83, 0.7673], ["O", 0.1526, 0.3537, 0.6147], ["Sn", 0.4362, 0.0111, 0.9214], ["O", 0.4446, 0.4148, 0.8578], ["O", 0.1298, 0.4194, 0.9171], ["O", 0.0028, 0.3751, 0.8064], ["O", 0.8244, 0.6623, 0.9676], ["O", 0.6948, 0.853, 0.9648], ["O", 0.8489, 0.0732, 0.666], ["Si", 0.6045, 0.9149, 0.707], ["Si", 0.3767, 0.3039, 0.6387], ["O", 0.7922, 0.3718, 0.8495], ["O", 0.1528, 0.6803, 0.675], ["Si", 0.9372, 0.4532, 0.7861], ["O", 0.4746, 0.094, 0.8383], ["O", 0.0802, 0.8801, 0.8227], ["O", 0.0234, 0.1396, 0.8187], ["O", 0.6643, 0.3334, 0.6153], ["O", 0.3991, 0.2683, 0.8074], ["O", 0.8556, 0.2504, 0.9068], ["Sn", 0.5051, 0.688, 0.6469], ["O", 0.016, 0.01, 0.9659], ["Sn", 0.0532, 0.8033, 0.778], ["Sn", 0.1597, 0.534, 0.6461], ["Sn", 0.3281, 0.5175, 0.9378], ["O", 0.5996, 0.8375, 0.7912], ["Sn", 0.8471, 0.3433, 0.9422], ["O", 0.3058, 0.6473, 0.9655], ["O", 0.2337, 0.0251, 0.6798], ["O", 0.0043, 0.456, 0.7554], ["O", 0.7938, 0.7247, 0.8287], ["O", 0.6541, 0.655, 0.6621], ["O", 0.217, 0.1346, 0.8537], ["O", 0.8421, 0.1693, 0.6152], ["O", 0.8239, 0.6752, 0.6175], ["Sn", 0.8024, 0.5016, 0.8783], ["Si", 0.6627, 0.3427, 0.6495], ["O", 0.422, 0.6811, 0.9104], ["Sn", 0.6197, 0.7362, 0.8228], ["Si", 0.1003, 0.2997, 0.8036], ["Sn", 0.0871, 0.5819, 0.7209], ["O", 0.5042, 0.314, 0.6588], ["O", 0.086, 0.9965, 0.7279], ["Si", 0.4947, 0.4299, 0.8904], ["O", 0.6522, 0.8436, 0.6183], ["O", 0.5572, 0.8741, 0.6713], ["Si", 0.6817, 0.0116, 0.7862], ["O", 0.935, 0.7847, 0.6677], ["O", 0.3467, 0.1786, 0.9668], ["O", 0.7191, 0.8638, 0.7155], ["O", 0.1582, 0.8254, 0.9651], ["O", 0.6736, 0.0878, 0.71], ["O", 0.9444, 0.9515, 0.8611], ["O", 0.8994, 0.5248, 0.9168], ["Sn", 0.1352, 0.8454, 0.6595], ["O", 0.5119, 0.0092, 0.6175], ["O", 0.6849, 0.3368, 0.9643], ["Sn", 0.2073, 0.1609, 0.9377], ["Sn", 0.6761, 0.0378, 0.6421], ["O", 0.3389, 0.6731, 0.6172], ["Si", 0.3971, 0.4001, 0.8241], ["Sn", 0.0322, 0.1841, 0.6424], ["O", 0.1743, 0.8416, 0.6189], ["Sn", 0.3855, 0.9418, 0.7499], ["O", 0.3597, 0.3637, 0.914], ["O", 0.5112, 0.5437, 0.8078], ["O", 0.0126, 0.5183, 0.6177], ["O", 0.8459, 0.1807, 0.965], ["O", 0.0435, 0.2374, 0.8704], ["O", 0.7299, 0.0922, 0.8168], ["Si", 0.0162, 0.2679, 0.9025], ["O", 0.7007, 0.2228, 0.6618], ["O", 0.6071, 0.3703, 0.8951], ["O", 0.9012, 0.4413, 0.7037], ["O", 0.7025, 0.889, 0.9054], ["Si", 0.0581, 0.1179, 0.8513], ["O", 0.2429, 0.3949, 0.8232], ["O", 0.0164, 0.1307, 0.9201], ["Sn", 0.8465, 0.9268, 0.9348], ["O", 0.3309, 0.5491, 0.6654], ["O", 0.3727, 0.0848, 0.7274], ["O", 0.7609, 0.3611, 0.7886]]}, "structure_after_r2scan": {"lattice_angstrom": [[9.228, 5.328, 0.0], [-9.228, 5.328, 0.0], [0.0, 0.0, 47.074]], "sites_fractional": [["Si", 0.0023, 0.5033, 0.5834], ["Si", 0.1669, 0.8349, 0.5844], ["Si", 0.0007, 0.0029, 0.5831], ["Si", 0.1632, 0.337, 0.5808], ["Si", 0.3341, 0.6693, 0.5822], ["Si", 0.3334, 0.1669, 0.581], ["Si", 0.4906, 0.4903, 0.5832], ["Si", 0.6635, 0.8342, 0.5827], ["Si", 0.5013, 0.0023, 0.5829], ["Si", 0.6675, 0.3339, 0.5815], ["Si", 0.8313, 0.6675, 0.5833], ["Si", 0.8343, 0.1681, 0.5807], ["C", 0.1674, 0.6692, 0.5694], ["C", 0.3325, 0.9991, 0.5694], ["C", 0.166, 0.1688, 0.5686], ["C", 0.3323, 0.5013, 0.5686], ["C", 0.4992, 0.8347, 0.5687], ["C", 0.5001, 0.333, 0.5681], ["C", 0.6604, 0.6633, 0.5708], ["C", 0.8316, 0.9979, 0.5688], ["C", 0.6664, 0.1671, 0.5684], ["C", 0.8342, 0.5023, 0.5695], ["C", 0.9993, 0.834, 0.5701], ["C", 0.9973, 0.3354, 0.5678], ["Si", 0.167, 0.6676, 0.5293], ["Si", 0.3333, 0.9995, 0.5292], ["Si", 0.1665, 0.1671, 0.5288], ["Si", 0.3337, 0.5006, 0.5288], ["Si", 0.5, 0.8338, 0.5289], ["Si", 0.5004, 0.3339, 0.5286], ["Si", 0.6652, 0.6659, 0.5296], ["Si", 0.8331, 0.9993, 0.5289], ["Si", 0.6667, 0.1667, 0.5287], ["Si", 0.8343, 0.5008, 0.5292], ["Si", 0.0004, 0.8337, 0.5296], ["Si", 0.9995, 0.3342, 0.5284], ["C", 0.1667, 0.5, 0.5154], ["C", 0.3333, 0.8333, 0.5154], ["C", 0.1667, 1.0, 0.5154], ["C", 0.3333, 0.3333, 0.5154], ["C", 0.5, 0.6667, 0.5154], ["C", 0.5, 0.1667, 0.5154], ["C", 0.6667, 0.5, 0.5154], ["C", 0.8333, 0.8333, 0.5154], ["C", 0.6667, 1.0, 0.5154], ["C", 0.8333, 0.3333, 0.5154], ["C", 0.0, 0.6667, 0.5154], ["C", 0.0, 0.1667, 0.5154], ["Si", 0.1667, 0.5, 0.4752], ["Si", 0.3333, 0.8333, 0.4752], ["Si", 0.1667, 1.0, 0.4752], ["Si", 0.3333, 0.3333, 0.4752], ["Si", 0.5, 0.6667, 0.4752], ["Si", 0.5, 0.1667, 0.4752], ["Si", 0.6667, 0.5, 0.4752], ["Si", 0.8333, 0.8333, 0.4752], ["Si", 0.6667, 1.0, 0.4752], ["Si", 0.8333, 0.3333, 0.4752], ["Si", 0.0, 0.6667, 0.4752], ["Si", 0.0, 0.1667, 0.4752], ["C", 0.1667, 0.6667, 0.4618], ["C", 0.3333, 0.0, 0.4618], ["C", 0.1667, 0.1667, 0.4618], ["C", 0.3333, 0.5, 0.4618], ["C", 0.5, 0.8333, 0.4618], ["C", 0.5, 0.3333, 0.4618], ["C", 0.6667, 0.6667, 0.4618], ["C", 0.8333, 0.0, 0.4618], ["C", 0.6667, 0.1667, 0.4618], ["C", 0.8333, 0.5, 0.4618], ["C", 0.0, 0.8333, 0.4618], ["C", 0.0, 0.3333, 0.4618], ["Si", 0.1667, 0.6667, 0.4217], ["Si", 0.3333, 0.0, 0.4217], ["Si", 0.1667, 0.1667, 0.4217], ["Si", 0.3333, 0.5, 0.4217], ["Si", 0.5, 0.8333, 0.4217], ["Si", 0.5, 0.3333, 0.4217], ["Si", 0.6667, 0.6667, 0.4217], ["Si", 0.8333, 0.0, 0.4217], ["Si", 0.6667, 0.1667, 0.4217], ["Si", 0.8333, 0.5, 0.4217], ["Si", 0.0, 0.8333, 0.4217], ["Si", 0.0, 0.3333, 0.4217], ["C", 1.0, 0.5, 0.4084], ["C", 0.1667, 0.8333, 0.4084], ["C", 0.0, 0.0, 0.4084], ["C", 0.1667, 0.3333, 0.4084], ["C", 0.3333, 0.6667, 0.4084], ["C", 0.3333, 0.1667, 0.4084], ["C", 0.5, 0.5, 0.4084], ["C", 0.6667, 0.8333, 0.4084], ["C", 0.5, 1.0, 0.4084], ["C", 0.6667, 0.3333, 0.4084], ["C", 0.8333, 0.6667, 0.4084], ["C", 0.8333, 0.1667, 0.4084], ["Si", 1.0, 0.5, 0.3682], ["Si", 0.1667, 0.8333, 0.3682], ["Si", 0.0, 0.0, 0.3682], ["Si", 0.1667, 0.3333, 0.3682], ["Si", 0.3333, 0.6667, 0.3682], ["Si", 0.3333, 0.1667, 0.3682], ["Si", 0.5, 0.5, 0.3682], ["Si", 0.6667, 0.8333, 0.3682], ["Si", 0.5, 1.0, 0.3682], ["Si", 0.6667, 0.3333, 0.3682], ["Si", 0.8333, 0.6667, 0.3682], ["Si", 0.8333, 0.1667, 0.3682], ["C", 0.1667, 0.6667, 0.3548], ["C", 0.3333, 0.0, 0.3548], ["C", 0.1667, 0.1667, 0.3548], ["C", 0.3333, 0.5, 0.3548], ["C", 0.5, 0.8333, 0.3548], ["C", 0.5, 0.3333, 0.3548], ["C", 0.6667, 0.6667, 0.3548], ["C", 0.8333, 0.0, 0.3548], ["C", 0.6667, 0.1667, 0.3548], ["C", 0.8333, 0.5, 0.3548], ["C", 0.0, 0.8333, 0.3548], ["C", 0.0, 0.3333, 0.3548], ["H", 0.1667, 0.6667, 0.3321], ["H", 0.3333, 0.0, 0.3321], ["H", 0.1667, 0.1667, 0.3321], ["H", 0.3333, 0.5, 0.3321], ["H", 0.5, 0.8333, 0.3321], ["H", 0.5, 0.3333, 0.3321], ["H", 0.6667, 0.6667, 0.3321], ["H", 0.8333, 0.0, 0.3321], ["H", 0.6667, 0.1667, 0.3321], ["H", 0.8333, 0.5, 0.3321], ["H", 0.0, 0.8333, 0.3321], ["H", 0.0, 0.3333, 0.3321], ["Si", 0.0021, 0.502, 0.0006], ["Si", 0.1665, 0.8308, 0.9993], ["Si", 0.0037, 0.9992, 0.0005], ["Si", 0.1711, 0.3297, 0.9991], ["Si", 0.3309, 0.6618, 0.9983], ["Si", 0.3373, 0.1676, 0.0003], ["Si", 0.4989, 0.5031, 0.9974], ["Si", 0.6726, 0.8361, 0.9983], ["Si", 0.4997, 0.9999, 0.9976], ["Si", 0.6699, 0.3326, 0.9985], ["Si", 0.8308, 0.6646, 0.001], ["Si", 0.8357, 0.1667, 0.9996], ["C", 0.1673, 0.6659, 0.0136], ["C", 0.3322, 0.9969, 0.0131], ["C", 0.1679, 0.1642, 0.014], ["C", 0.3317, 0.4968, 0.0135], ["C", 0.4997, 0.8304, 0.0115], ["C", 0.5034, 0.3355, 0.0124], ["C", 0.6641, 0.6657, 0.0131], ["C", 0.8359, 0.0004, 0.0133], ["C", 0.6659, 0.1637, 0.013], ["C", 0.833, 0.4978, 0.0139], ["C", 0.9994, 0.8307, 0.0138], ["C", 0.003, 0.3335, 0.0126], ["Si", 0.1674, 0.667, 0.0533], ["Si", 0.3335, 0.9995, 0.053], ["Si", 0.1673, 0.1668, 0.0535], ["Si", 0.3336, 0.5, 0.0531], ["Si", 0.5004, 0.8332, 0.0522], ["Si", 0.5017, 0.335, 0.0527], ["Si", 0.666, 0.6667, 0.053], ["Si", 0.834, 0.0004, 0.0532], ["Si", 0.6666, 0.1664, 0.0529], ["Si", 0.8333, 0.4996, 0.0534], ["Si", 0.0007, 0.8334, 0.0535], ["Si", 0.0014, 0.334, 0.053], ["C", 0.1667, 0.5, 0.0667], ["C", 0.3333, 0.8333, 0.0667], ["C", 0.1667, 1.0, 0.0667], ["C", 0.3333, 0.3333, 0.0667], ["C", 0.5, 0.6667, 0.0667], ["C", 0.5, 0.1667, 0.0667], ["C", 0.6667, 0.5, 0.0667], ["C", 0.8333, 0.8333, 0.0667], ["C", 0.6667, 1.0, 0.0667], ["C", 0.8333, 0.3333, 0.0667], ["C", 0.0, 0.6667, 0.0667], ["C", 0.0, 0.1667, 0.0667], ["Si", 0.1667, 0.5, 0.107], ["Si", 0.3333, 0.8333, 0.107], ["Si", 0.1667, 1.0, 0.107], ["Si", 0.3333, 0.3333, 0.107], ["Si", 0.5, 0.6667, 0.107], ["Si", 0.5, 0.1667, 0.107], ["Si", 0.6667, 0.5, 0.107], ["Si", 0.8333, 0.8333, 0.107], ["Si", 0.6667, 1.0, 0.107], ["Si", 0.8333, 0.3333, 0.107], ["Si", 0.0, 0.6667, 0.107], ["Si", 0.0, 0.1667, 0.107], ["C", 0.1667, 0.6667, 0.1204], ["C", 0.3333, 0.0, 0.1204], ["C", 0.1667, 0.1667, 0.1204], ["C", 0.3333, 0.5, 0.1204], ["C", 0.5, 0.8333, 0.1204], ["C", 0.5, 0.3333, 0.1204], ["C", 0.6667, 0.6667, 0.1204], ["C", 0.8333, 0.0, 0.1204], ["C", 0.6667, 0.1667, 0.1204], ["C", 0.8333, 0.5, 0.1204], ["C", 0.0, 0.8333, 0.1204], ["C", 0.0, 0.3333, 0.1204], ["Si", 0.1667, 0.6667, 0.1605], ["Si", 0.3333, 0.0, 0.1605], ["Si", 0.1667, 0.1667, 0.1605], ["Si", 0.3333, 0.5, 0.1605], ["Si", 0.5, 0.8333, 0.1605], ["Si", 0.5, 0.3333, 0.1605], ["Si", 0.6667, 0.6667, 0.1605], ["Si", 0.8333, 0.0, 0.1605], ["Si", 0.6667, 0.1667, 0.1605], ["Si", 0.8333, 0.5, 0.1605], ["Si", 0.0, 0.8333, 0.1605], ["Si", 0.0, 0.3333, 0.1605], ["C", 1.0, 0.5, 0.1737], ["C", 0.1667, 0.8333, 0.1737], ["C", 0.0, 0.0, 0.1737], ["C", 0.1667, 0.3333, 0.1737], ["C", 0.3333, 0.6667, 0.1737], ["C", 0.3333, 0.1667, 0.1737], ["C", 0.5, 0.5, 0.1737], ["C", 0.6667, 0.8333, 0.1737], ["C", 0.5, 1.0, 0.1737], ["C", 0.6667, 0.3333, 0.1737], ["C", 0.8333, 0.6667, 0.1737], ["C", 0.8333, 0.1667, 0.1737], ["Si", 1.0, 0.5, 0.2139], ["Si", 0.1667, 0.8333, 0.2139], ["Si", 0.0, 0.0, 0.2139], ["Si", 0.1667, 0.3333, 0.2139], ["Si", 0.3333, 0.6667, 0.2139], ["Si", 0.3333, 0.1667, 0.2139], ["Si", 0.5, 0.5, 0.2139], ["Si", 0.6667, 0.8333, 0.2139], ["Si", 0.5, 1.0, 0.2139], ["Si", 0.6667, 0.3333, 0.2139], ["Si", 0.8333, 0.6667, 0.2139], ["Si", 0.8333, 0.1667, 0.2139], ["C", 0.1667, 0.6667, 0.2273], ["C", 0.3333, 0.0, 0.2273], ["C", 0.1667, 0.1667, 0.2273], ["C", 0.3333, 0.5, 0.2273], ["C", 0.5, 0.8333, 0.2273], ["C", 0.5, 0.3333, 0.2273], ["C", 0.6667, 0.6667, 0.2273], ["C", 0.8333, 0.0, 0.2273], ["C", 0.6667, 0.1667, 0.2273], ["C", 0.8333, 0.5, 0.2273], ["C", 0.0, 0.8333, 0.2273], ["C", 0.0, 0.3333, 0.2273], ["H", 0.1667, 0.6667, 0.2501], ["H", 0.3333, 0.0, 0.2501], ["H", 0.1667, 0.1667, 0.2501], ["H", 0.3333, 0.5, 0.2501], ["H", 0.5, 0.8333, 0.2501], ["H", 0.5, 0.3333, 0.2501], ["H", 0.6667, 0.6667, 0.2501], ["H", 0.8333, 0.0, 0.2501], ["H", 0.6667, 0.1667, 0.2501], ["H", 0.8333, 0.5, 0.2501], ["H", 0.0, 0.8333, 0.2501], ["H", 0.0, 0.3333, 0.2501], ["Sn", 0.8909, 0.9549, 0.7382], ["O", 0.5992, 0.5717, 0.8952], ["O", 0.949, 0.8144, 0.9181], ["O", 0.4592, 0.4592, 0.6185], ["Si", 0.2404, 0.0755, 0.7116], ["Sn", 0.1706, 0.3125, 0.7323], ["O", 0.2609, 0.0244, 0.9163], ["O", 0.4914, 0.0025, 0.9638], ["Sn", 0.8542, 0.2311, 0.6943], ["O", 0.3417, 0.1744, 0.6152], ["O", 0.5455, 0.7321, 0.8588], ["O", 0.2306, 0.5084, 0.7212], ["O", 0.447, 0.8262, 0.7241], ["O", 0.7855, 0.499, 0.6595], ["Si", 0.567, 0.7093, 0.8921], ["O", 0.2869, 0.2459, 0.7133], ["O", 0.0271, 0.337, 0.6654], ["O", 0.9724, 0.1692, 0.7188], ["O", 0.0055, 0.0136, 0.6175], ["Sn", 0.9825, 0.6854, 0.9418], ["O", 0.1856, 0.3175, 0.9644], ["O", 0.9937, 0.5068, 0.9652], ["O", 0.5484, 0.0157, 0.7758], ["O", 0.1544, 0.7457, 0.7442], ["O", 0.8113, 0.034, 0.7662], ["O", 0.1436, 0.2515, 0.7718], ["O", 0.2554, 0.9256, 0.7858], ["Si", 0.8, 0.6539, 0.6517], ["O", 0.9759, 0.5842, 0.797], ["Si", 0.9284, 0.7834, 0.8455], ["Sn", 0.2817, 0.0328, 0.8243], ["O", 0.9211, 0.6631, 0.8675], ["O", 0.2309, 0.2436, 0.6564], ["O", 0.4846, 0.5134, 0.9637], ["Sn", 0.6505, 0.1901, 0.8222], ["O", 0.8987, 0.8143, 0.7657], ["O", 0.1522, 0.3483, 0.6151], ["Sn", 0.4271, 0.9876, 0.9218], ["O", 0.4325, 0.3793, 0.8588], ["O", 0.1231, 0.4003, 0.9156], ["O", 0.9977, 0.3473, 0.8058], ["O", 0.8243, 0.6617, 0.9668], ["O", 0.6925, 0.8485, 0.9643], ["O", 0.8466, 0.0646, 0.6657], ["Si", 0.599, 0.9035, 0.7068], ["Si", 0.3771, 0.2984, 0.639], ["O", 0.7776, 0.3381, 0.8501], ["O", 0.1493, 0.6684, 0.6749], ["Si", 0.9222, 0.4193, 0.7866], ["O", 0.4619, 0.0523, 0.8393], ["O", 0.073, 0.8461, 0.8246], ["O", 0.0164, 0.1108, 0.8182], ["O", 0.6656, 0.3306, 0.6155], ["O", 0.3889, 0.2324, 0.809], ["O", 0.8466, 0.2326, 0.9069], ["Sn", 0.5046, 0.6811, 0.6468], ["O", 0.0142, 0.0002, 0.9657], ["Sn", 0.0432, 0.7735, 0.7803], ["Sn", 0.1591, 0.5256, 0.6462], ["Sn", 0.3185, 0.4987, 0.9379], ["O", 0.5878, 0.8007, 0.79], ["Sn", 0.8419, 0.3296, 0.9423], ["O", 0.3039, 0.6382, 0.9647], ["O", 0.2546, 0.0157, 0.6798], ["O", 0.9847, 0.4267, 0.755], ["O", 0.7932, 0.7062, 0.8243], ["O", 0.6572, 0.6534, 0.6617], ["O", 0.2014, 0.1035, 0.8548], ["O", 0.8415, 0.1644, 0.6153], ["O", 0.8236, 0.6704, 0.6173], ["Sn", 0.7833, 0.4658, 0.879], ["Si", 0.6648, 0.3398, 0.6497], ["O", 0.4175, 0.6546, 0.9095], ["Sn", 0.6112, 0.7043, 0.8221], ["Si", 0.0943, 0.2709, 0.8033], ["Sn", 0.0798, 0.562, 0.7221], ["O", 0.5063, 0.3119, 0.6589], ["O", 0.0737, 0.9762, 0.7221], ["Si", 0.4822, 0.3966, 0.8914], ["O", 0.6515, 0.8397, 0.6182], ["O", 0.5542, 0.8665, 0.6709], ["Si", 0.672, 0.9765, 0.7863], ["O", 0.9399, 0.7841, 0.6668], ["O", 0.3425, 0.1714, 0.9665], ["O", 0.7122, 0.8498, 0.715], ["O", 0.1565, 0.8172, 0.9647], ["O", 0.6691, 0.0764, 0.7099], ["O", 0.9278, 0.9213, 0.8604], ["O", 0.8882, 0.506, 0.9167], ["Sn", 0.139, 0.8376, 0.6597], ["O", 0.5117, 0.0059, 0.6174], ["O", 0.6826, 0.3306, 0.964], ["Sn", 0.1997, 0.1418, 0.9374], ["Sn", 0.674, 0.0313, 0.6419], ["O", 0.3394, 0.6685, 0.6173], ["Si", 0.3889, 0.3668, 0.8251], ["Sn", 0.031, 0.1772, 0.6423], ["O", 0.1742, 0.8376, 0.6188], ["Sn", 0.3754, 0.9193, 0.7511], ["O", 0.3482, 0.3395, 0.9147], ["O", 0.5079, 0.5083, 0.8088], ["O", 0.0131, 0.5125, 0.6177], ["O", 0.844, 0.1733, 0.9652], ["O", 0.0259, 0.2083, 0.8698], ["O", 0.7193, 0.0514, 0.8176], ["Si", 0.0058, 0.2471, 0.9019], ["O", 0.7006, 0.2174, 0.6616], ["O", 0.59, 0.3313, 0.8964], ["O", 0.8971, 0.4291, 0.7033], ["O", 0.7003, 0.857, 0.9047], ["Si", 0.0432, 0.0882, 0.8514], ["O", 0.2372, 0.3663, 0.8228], ["O", 0.008, 0.1112, 0.9197], ["Sn", 0.8437, 0.9042, 0.9347], ["O", 0.3309, 0.5409, 0.6655], ["O", 0.3601, 0.0665, 0.7309], ["O", 0.747, 0.3206, 0.7899]]}, "definitions": "The barrier for holes is the channel's valence edge less the insulator's, and that for electrons is the insulator's conduction edge less the channel's. By our own rule, the glass's valence edge passes over one filled level for every 20 anions, which in oxides usually puts it 0.2 to 0.7 eV under the highest, and with nitrogen can put it further. Its conduction edge passes over up to as many empty levels that are spread over fewer than ten atoms.", "notes_on_the_results": {"why_null": "Most of this design's stacks have no gap, so charge can cross their interfaces and pin the line-up. The mean barriers are left null, as are those of each stack with no gap."}, "run_times": ["r²SCAN and HSE06 on the channel's crystal (8 atoms): 8 s on 16 vCPUs (Intel Xeon).", "melt, quench and vibrations of the glass with PET-MAD, 6 runs (111 atoms): 2,092 to 2,720 s each on 4 vCPUs (AMD EPYC).", "r²SCAN relaxation of the glass in the DFT code, 6 runs (111 atoms): 182 to 500 s each on 16 vCPUs (AMD EPYC, Intel Xeon).", "levels of the glass in the DFT code, once with HSE06 and twice with dielectric-dependent PBE0, 6 runs (111 atoms): 338 to 710 s each on 16 vCPUs (AMD EPYC, Intel Xeon).", "melt and quench of the insulator on the channel with PET-MAD, 10 runs (285 atoms): 977 to 1,738 s each on 16 vCPUs (AMD EPYC, Intel Xeon).", "r²SCAN relaxation of the stack in the DFT code, 10 runs (381 atoms): 234 to 699 s each on 16 vCPUs (Intel Xeon)."]}